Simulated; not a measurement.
{"formula": "Pr6Si4S17", "space_group": "P-1", "property": "orbital make-up of the electronic states", "method": {"name": "r²SCAN, with Löwdin's projections of the states", "program": "our DFT code", "known_error": "In our tests on 61 crystals, our DFT code and VASP agreed within 0.05 eV on a centre and 1 point on a share nine times in ten, but another choice of orbitals often changes a share by 10 to 60% of itself, and typically moves a centre by 0.1 eV, or by 0.3 for an early metal's d and 0.7 for a metal's p."}, "notes": ["Our DFT code projects the states on free atoms' orbitals, made orthogonal by Löwdin's method, and our own script averages over energy, so counts and shares are approximate.", "A shell's centre is the mean energy of the middle 80% of its filled states, over all its element's atoms, and its marks are the means around their 10% and 90% points. Its count includes its share of the bonds, so a formally empty shell has one too.", "Energies are from the valence-band top, and states are counted down to −17 eV. A shell may have gaps between its marks, so its centre is a mean and needn't be a level. Weight in a distant band can pull a mark far out, and the centre too.", "The shares of the highest filled and the lowest empty state are means over any states that are degenerate with them. Those within 0.3 eV can differ, since a flatter band nearby can outweigh that state.", "The rest of the states lies in shells that aren't named, such as most elements' outer s, or in no orbital, as between the atoms. Most metals' empty p shells aren't projected on, so their neighbours' counts and shares take in part of that weight.", "The d shell of Pr is wide enough to take in part of the neighbours' states, so its weight in the filled states can be too high.", "The remaining notes are on the crystal's structure and ground state.", "Pr is calculated as trivalent, with its 4f electrons held in the core, so their moment and levels are left out. Its PAW file is pslibrary's, regenerated with an added f projector that was set by agreement with VASP.", "The gap in r²SCAN is usually too narrow, but the 4f levels that are left out, above all Pr's and Tb's, can really lie inside a wide gap, and make the real one narrower still."], "structure": {"cell": {"a": 9.025, "b": 10.056, "c": 14.354, "alpha": 81.99, "beta": 86.97, "gamma": 89.36}, "sites": [["Pr", "2i", 0.0195, 0.2683, 0.4605], ["Pr", "2i", 0.0843, 0.58, 0.1661], ["Pr", "2i", 0.106, 0.8851, 0.8168], ["Pr", "2i", 0.3326, 0.9115, 0.3425], ["Pr", "2i", 0.3696, 0.5655, 0.6753], ["Pr", "2i", 0.4475, 0.2386, 0.0014], ["Si", "2i", 0.2311, 0.9379, 0.0989], ["Si", "2i", 0.2492, 0.9998, 0.584], ["Si", "2i", 0.251, 0.5601, 0.9232], ["Si", "2i", 0.2753, 0.5578, 0.3944], ["S", "2i", 0.0107, 0.8729, 0.1144], ["S", "2i", 0.016, 0.9942, 0.6225], ["S", "2i", 0.0427, 0.6478, 0.9523], ["S", "2i", 0.0679, 0.6439, 0.7215], ["S", "2i", 0.1086, 0.7, 0.3455], ["S", "2i", 0.1852, 0.4808, 0.5315], ["S", "2i", 0.2476, 0.1127, 0.1672], ["S", "2i", 0.257, 0.3862, 0.8521], ["S", "2i", 0.2964, 0.8088, 0.5416], ["S", "2i", 0.3017, 0.4122, 0.3032], ["S", "2i", 0.3075, 0.1328, 0.4621], ["S", "2i", 0.3204, 0.9815, 0.9574], ["S", "2i", 0.3402, 0.5013, 0.0564], ["S", "2i", 0.3543, 0.0301, 0.7061], ["S", "2i", 0.3671, 0.7835, 0.1662], ["S", "2i", 0.3826, 0.7114, 0.8395], ["S", "2i", 0.4816, 0.6529, 0.3977]], "relaxed_in": "r²SCAN", "starting_structure": "a calculated one from the Materials Project"}, "values": {"filled_shells": {"Pr 5d": {"electrons_per_atom": 1.7, "centre_eV": null, "lower_mark_eV": null, "upper_mark_eV": -0.7}, "Si 3p": {"electrons_per_atom": 2.2, "centre_eV": null, "lower_mark_eV": null, "upper_mark_eV": -2.8}, "S 3p": {"electrons_per_atom": 4.7, "centre_eV": -2.06, "lower_mark_eV": -4.5, "upper_mark_eV": -0.4}}, "shares_within_0.3_eV_of_the_valence_band_top_percent": {"S 3p": 91, "Pr 5d": 6, "Si 3p": 1, "the rest": 3}, "shares_within_0.3_eV_of_the_conduction_band_bottom_percent": {"Pr 5d": 76, "S 3p": 7, "Si 3p": 2, "the rest": 14}, "shares_of_the_highest_filled_state_percent": {"S 3p": 93, "Pr 5d": 4, "Si 3p": 1, "the rest": 3}, "shares_of_the_lowest_empty_state_percent": {"Pr 5d": 76, "S 3p": 6, "Si 3p": 3, "the rest": 15}}, "ground_state": {"method": "r²SCAN", "program": "our DFT code", "energy_above_hull_meV_per_atom": 6, "magnetic_order_without_4f_moments": "none"}, "notes_on_the_results": {"notes": ["Part of Pr 5d lies far down, among the s bands, which pull its lower mark down to −10.7 eV, and can pull its centre too, which comes out at −2.96 eV, so neither is given as a value.", "Part of Si 3p lies far down, among the s bands, which pull its lower mark down to −12.2 eV, and can pull its centre too, which comes out at −6.65 eV, so neither is given as a value."]}, "run_times": {"this_property": ["Our DFT code, r²SCAN single point with density of states (54 atoms, 3×3×3 k-mesh, 144-point k-mesh for the density of states): 10 min on 16 vCPUs (AMD EPYC)."]}}